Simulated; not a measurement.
{"formula": "K2Zn3RhF12", "space_group": "C2/m", "property": "magnetic ground state among collinear orders", "method": {"name": "r²SCAN", "program": "dft", "known_error": "On oxides and halides that come out as metals without a U in our tests, it told rightly whether a magnet has a net moment or is an antiferromagnet in 25 of 44, and gave moments to 32 of 38 that have no magnetic order. Its competing phases and elements may have used any of our builds. Put on one zero, their energies agreed within 0.13 meV per atom in nine of ten, but about one magnetic run in fifty ended in another state."}, "notes": ["The moments are spins alone, and a site's is that within a sphere whose radius is about 0.4 of its atom's shortest bond. That holds only a third to three quarters of a 4d or 5d ion's spin.", "A label such as F3 counts that element's sites, in the structure's order.", "Without a U, r²SCAN can turn an insulating oxide or halide with moments into a metal.", "r²SCAN can give a metal moments that are too large, or that the real one lacks, and can choose the wrong order."], "caution": "Some of these results are doubtful; see the notes after them.", "structure": {"cell": {"a": 12.465, "b": 7.306, "c": 7.561, "beta": 124.22}, "sites": [["K", "4i", 0.3604, 0, 0.7138], ["Zn", "2a", 0, 0, 0], ["Zn", "4e", 0.25, 0.25, 0], ["Rh", "2c", 0, 0, 0.5], ["F", "4i", 0.0738, 0, 0.3304], ["F", "4i", 0.3227, 0, 0.0546], ["F", "8j", 0.1242, 0.1856, 0.667], ["F", "8j", 0.1259, 0.1966, 0.0727]], "relaxed_in": "r²SCAN", "starting_structure": "a calculated one from the Alexandria database"}, "values": {"magnetic_order": "ferromagnetic", "kind_of_order_is_decided_in_this_method": false, "net_moment_μB_per_formula_unit": 0.96, "magnetisation_T": 0.039, "site_moments_μB": {"Rh": 0.55, "F3": 0.06}, "list_of_orders_from_another_structure_or_filling": [{"order": "parallel spins", "energy_meV_per_magnetic_atom": 0}, {"order": "spins opposed in all of the Rh–Rh pairs at 7.22 Å and none at 7.51 Å", "energy_meV_per_magnetic_atom": 0.1}, {"order": "spins opposed in half of the Rh–Rh pairs at 7.22 Å and half at 7.51 Å", "energy_meV_per_magnetic_atom": 0.7}, {"order": "spins opposed in all of the Rh–Rh pairs at 7.22 Å and all at 7.51 Å", "energy_meV_per_magnetic_atom": 0.8}]}, "ground_state": {"method": "r²SCAN", "program": "dft", "energy_above_hull_meV_per_atom": 71}, "notes_on_the_results": {"notes": ["By their coarse meshes of k-points, the list's energies can be several meV off.", "The runs in the list of orders had another structure, spin state or filling of the orbitals than the ground state, so their energies don't measure the coupling of its spins.", "The polarisation is averaged over about 0.1 eV, and is negative since it favours the minority spin.", "The crystal's relaxation moved far from the starting structure.", "The crystal's relaxation began in space group R-3m with 18 atoms in the primitive cell, and didn't keep that symmetry.", "The magnetic order is undecided, since the lowest states are too close to rank with confidence. One of them has opposed spins and no net moment, and the values are for another. The spins lie 7.2 Å or more apart and hardly couple, so they would be paramagnetic at all but the lowest temperatures.", "This is the lowest state found from 12 collinear starts. The list's distances and energies, per Rh, are from rougher runs with fewer k-points, on one structure close to the final one. With the two compared states relaxed and with the full k-points, the best other state lies 0.1 meV per Rh higher. The list leaves out further states, from +1.0 up.", "The starting structure's symmetry leaves electrons in a partly filled degenerate level, so strains that split it were tried too, and led to this state.", "Parallel spins gain 105 meV per Rh on leaving the crystal's symmetry, under which the electrons share a degenerate level's orbitals equally. That comes from filling some of those orbitals rather than others, together with the distortion, and mostly from the filling if the atoms hardly move.", "The ground state's Fermi level lies about 0.1 eV below a gap of about 2.2 eV, with 1 hole between them for every 18 atoms. The majority spin has a gap of 2.33 eV, with the Fermi level within 0.05 eV of its lower edge.", "The ground state leaves out spin–orbit coupling, which is strong on Rh, and can change or remove the moments, and with them the order and any gap."]}}